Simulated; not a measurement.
{"formula": "Ag2TeSeS2", "space_group": "Cc", "property": "spin–orbit splittings at the band edges", "method": {"name": "r²SCAN with spin–orbit coupling", "program": "dft", "known_error": "In our tests on 11 semiconductors with no atom heavier than tellurium, r²SCAN's split-off energies were typically 5% under the measured ones (in Carrier and Wei, arXiv:cond-mat/0403409), while its gaps are usually too narrow, and its spin splittings have had only one test against measurement (Sakano et al., arXiv:1205.3005)."}, "notes": ["The bands, and so the gap, were made self-consistent with spin–orbit coupling, with no atom moved.", "Coordinates of k are in the reciprocal axes of the conventional cell.", "The remaining notes are on the crystal's structure and ground state.", "r²SCAN+rVV10 puts Cu's and Ag's filled d levels too high, so such a compound's gap is typically 0.6 to 1.1 eV too narrow, and can close."], "values": {"r²SCAN_gap_without_the_coupling_eV": 1.27, "r²SCAN_gap_with_the_coupling_eV": 1.2, "valence_top_at": "near k = (0.17, 0, −0.21)", "conduction_bottom_at": "near k = (0.13, 1, −0.08)", "valence_spin_splitting_meV": 27, "valence_spin_splitting_coefficient_α_eV_Å": 0.08, "conduction_spin_splitting_meV": 49, "conduction_spin_splitting_coefficient_α_eV_Å": 0.29}, "structure": {"cell": {"a": 6.914, "b": 11.698, "c": 7.615, "beta": 113.77}, "sites": [["Ag", "4a", 0, 0.0663, 0], ["Ag", "4a", 0.0066, 0.2803, 0.4953], ["Te", "4a", 0.0223, 0.4003, 0.9991], ["Se", "4a", 0.2694, 0.116, 0.6681], ["S", "4a", 0.2272, 0.2358, 0.1386], ["S", "4a", 0.2601, 0.4576, 0.698]], "relaxed_in": "r²SCAN+rVV10", "starting_structure": "a calculated one from the Open Quantum Materials Database"}, "ground_state": {"method": "r²SCAN+rVV10", "program": "dft", "energy_above_hull_meV_per_atom": 4, "magnetic_order": "none"}, "notes_on_the_results": {"notes": ["Without the coupling, neither edge is a threefold level that lies clear of the other bands, so no split-off energy is given.", "Spins at the valence edge: the band's two branches lie 27 meV apart. The edge lies 0.194 Å⁻¹ from Γ, where time reversal makes them meet, and 10 meV higher than the band there. Near Γ they part by 2αk, with a linear coefficient α of 0.08 eV Å along [0 1 0], under 0.05 roughly along [1 0 0], and next to nothing at right angles to both. The edge was found in a direction in which α is under 0.05 eV Å. The spins mix Rashba's pattern with Dresselhaus's. Their component along any one axis makes up at most 80% of their squared length, with each direction of k weighted by its splitting squared. Rashba's pattern makes up 23% of the spins' squared length, with the same weights.", "Spins at the conduction edge: the band's two branches lie 49 meV apart. The edge lies 0.116 Å⁻¹ from the zone-boundary point k = (0, 1, 0), where time reversal makes them meet, and 16 meV lower than the band there. Near that point they part by 2αk, with a linear coefficient α of 0.29 eV Å along [1 0 −2], 0.09 along [0 1 0], and next to nothing at right angles to both. The spins mix Rashba's pattern with Dresselhaus's. Their component along any one axis makes up at most 84% of their squared length, with each direction of k weighted by its splitting squared. Rashba's pattern makes up 18% of the spins' squared length, with the same weights."]}, "run_times": {"this_property": ["r²SCAN single point, 2 runs (12 atoms): 14 s (32 k-points) and 39 s (160 k-points) on 4 vCPUs (AMD EPYC).", "r²SCAN single point with band energies (12 atoms, 32 k-points, bands at 83 k-points): 14 s on 16 vCPUs (AMD EPYC).", "r²SCAN single point with band energies (12 atoms, 32 k-points, bands at 11 k-points): 15 s on 4 vCPUs (AMD EPYC).", "r²SCAN+SOC single point with band energies (12 atoms, 32 k-points, with a search for the band edges over many further k-points): 53 s on 16 vCPUs (AMD EPYC).", "Together these used 22 vCPU-minutes."]}}